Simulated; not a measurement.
{"formula": "Na2IrO3", "space_group": "C2/m", "property": "altermagnetism and spin splitting", "method": {"name": "r²SCAN", "program": "dft", "known_error": "Its classing of a given order agreed with a second analysis for all 137 antiferromagnets in our tests, so it is as sure as the calculated order and structure."}, "notes": ["These values belong to the calculated collinear order, which may well not be the real one, and another order would have others.", "The values leave out spin–orbit coupling.", "The remaining notes are on the crystal's structure and ground state.", "Without a U, r²SCAN can turn an insulating oxide or halide with moments into a metal.", "The magnetic orders were compared without spin–orbit coupling, which is strong on Ir, and can change which is lowest.", "r²SCAN can give a metal moments that are too large, or that the real one lacks, and can choose the wrong order."], "caution": "The crystal's structure or ground state is in some doubt; see the notes after the results.", "structure": {"cell": {"a": 5.471, "b": 9.458, "c": 5.545, "beta": 109.6}, "sites": [["Na", "2a", 0, 0, 0], ["Na", "2d", 0, 0.5, 0.5], ["Na", "4g", 0, 0.3404, 0], ["Ir", "4h", 0, 0.167, 0.5], ["O", "4i", 0.2025, 0, 0.707], ["O", "8j", 0.2456, 0.1848, 0.2948]], "relaxed_in": "r²SCAN", "starting_structure": "a calculated one from the Materials Project"}, "values": {"is_altermagnet": false, "largest_spin_moment_within_a_sphere_μB": 0.45}, "measured": ["Measured: ordered moment 0.22 μB (single crystal, for Ir, single-crystal neutron diffraction).", "Measured: ordered moment 0.22 μB (for Ir, at a low temperature, by neutron diffraction, on a single crystal)."], "ground_state": {"method": "r²SCAN", "program": "dft", "energy_above_hull_meV_per_atom": 8, "magnetic_order": "antiferromagnetic", "kind_of_order_is_decided_in_this_method": false}, "notes_on_the_results": {"notes": ["In the calculated order, spins are parallel out to 5.47 Å, and opposed in all of the Ir–Ir pairs at 5.52 Å and in all at 5.54 Å. The real crystal's pattern can be another.", "It isn't an altermagnet, since a translation takes one spin's atoms to the other's, which makes the two spins' bands the same at every k-point. None of the orders that were searched is one.", "The remaining notes are on the crystal's structure and ground state.", "The magnetic order is undecided, since the lowest states are too close to rank with confidence.", "Spin–orbit coupling takes the ground state's density of states at the Fermi level from 0.11 to 0.24 per eV per atom."]}}